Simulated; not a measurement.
{"formula": "Ag(VO)2(PO4)2", "space_group": "P2_1/c", "property": "band gap", "method": {"name": "HSE06, without phonons or spin–orbit coupling", "program": "dft", "known_error": "In our tests on seven magnetic oxides of Ti or V, HSE06's gap was 0.9 to 2.2 eV wider than the measured one."}, "notes": ["Whether the gap is direct is judged in the zone of the magnetic cell, which is twice as large as the crystal's primitive cell and folds its bands.", "HSE06 can hold up moments and open a false gap in a compound that is really a metal, as many with one d electron or a mixed valence are.", "The remaining notes are on the crystal's structure and ground state.", "r²SCAN+U can choose the wrong magnetic order, or give one to a crystal that really has none.", "A U can give moments to a compound with one d electron that really has none, as it does the metal SrVO₃, and VO₂, whose ions really pair."], "structure": {"cell": {"a": 5.253, "b": 8.12, "c": 16.939, "beta": 92.33}, "sites": [["Ag", "4e", 0.0581, 0.2174, 0.1823], ["V", "4e", 0.1472, 0.6334, 0.5708], ["V", "4e", 0.4636, 0.0329, 0.3514], ["P", "4e", 0.3518, 0.0774, 0.8167], ["P", "4e", 0.3682, 0.235, 0.516], ["O", "4e", 0.1109, 0.0322, 0.8595], ["O", "4e", 0.138, 0.1462, 0.0124], ["O", "4e", 0.1859, 0.6887, 0.1101], ["O", "4e", 0.2298, 0.5764, 0.8203], ["O", "4e", 0.3219, 0.5055, 0.2344], ["O", "4e", 0.3414, 0.1104, 0.4469], ["O", "4e", 0.3473, 0.1359, 0.5937], ["O", "4e", 0.353, 0.2347, 0.3014], ["O", "4e", 0.3813, 0.6737, 0.4855], ["O", "4e", 0.4041, 0.5195, 0.6408]], "relaxed_in": "r²SCAN+U (U = 1 eV on V)", "starting_structure": "a measured one from the Crystallography Open Database"}, "values": {"band_gap_eV": 2.06, "gap_type": "indirect, but nearly direct", "least_direct_gap_eV": 2.07, "sizes_of_the_largest_moments_within_atomic_spheres_μB": {"V": 0.72, "O": 0.11}}, "ground_state": {"method": "r²SCAN+U", "program": "dft", "energy_above_hull_meV_per_atom": 0, "band_gap_eV": 0.69, "magnetic_order": "antiferromagnetic"}, "run_times": {"this_property": ["HSE06 single point with band energies (120 atoms, 3 k-points, bands at 3 k-points, spin-polarised): 17 min on 32 vCPUs (Intel Xeon)."]}}